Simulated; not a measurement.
{"title": "Selective deposition: binding and first reactions of Hf(MeCp)₂Me(OMe) [methoxo(methyl)bis(methylcyclopentadienyl)hafnium] on Si(100)-(2×1), with one OH and one H on each dimer, and every OH on the same side of the row", "notation": "A star marks what is bound to the surface. MeCp is methylcyclopentadienyl, Me is methyl and OMe is methoxo.", "series": [{"series": "Selective deposition: Hf(MeCp)₂Me(OMe) [methoxo(methyl)bis(methylcyclopentadienyl)hafnium] on each surface", "what_changes": "the surface"}, {"series": "Selective deposition: each precursor on Si(100)-(2×1), with one OH and one H on each dimer, and every OH on the same side of the row", "what_changes": "the precursor"}], "method": {"slab": "The slab was cut from the bulk crystal, with 7 atomic layers and an H-capped back. The lowest 2 layers and their H are held. The best arrangements from annealing with the learned potential PET-MAD-S were at most 0.01 eV lower in DFT. For this record DFT relaxed all but the 32 held atoms of the slab's 84 (Si₅₆H₂₄O₄), in a periodic cell of 10.87 by 10.87 Å at 90° (1.18 nm²) that is 32.5 Å high.", "dft": "Plane-wave PAW DFT, with a cutoff of 540 eV (around which the plane waves fade out), a 2×2 mesh of k-points shifted from Γ by 0.5 and 0.5 of a step, Gaussian smearing of 0.01 eV and a dipole correction. Each gas is one molecule in a box, at the same cutoff. Structures were converged on r²SCAN+rVV10's own forces, to 0.03 eV/Å unless a doubt says otherwise, by our optimiser, in which a learned potential only chooses the next point. Each energy is then a single point with a search for lower electronic states, magnetic ones included. The values in HSE06-D3(BJ), optB88-vdW, rev-vdW-DF2 and ωB97M-V are such single points on r²SCAN+rVV10's structures, and not those methods' own minima or saddles.", "search_for_poses": "Poses of the whole molecule were proposed by the learned potential PET-MAD-S 1.6.0 and another learned potential, from 240 starts and by brief heating. DFT relaxed 7 of the lowest. The bound state is the lowest that stayed whole, of those and of the reactions' own starts, and a lower one may exist.", "search_for_reactions": "The sorts of reaction were chosen by rule, from the molecule's groups and the face's sites. Each was searched with the potential PET-MAD (PET-MAD-S 1.6, learned from r²SCAN without spin), with D3(BJ) added, from many docked starts at a few sites of each kind and from the lowest poses, by climbing from half-made bonds and by driving them. A second search with a learned potential proposed further paths. DFT followed the likeliest paths of the likeliest sorts, going by their tops and by how firmly their products are held. A product is its own path's, and a lower one may lie at another site. A saddle has a negative curvature in DFT, and was followed down on both sides. No barrier was searched for between the gas, the bound state and a path's own start. A lower path, or another reaction altogether, may exist.", "warnings": "The optimiser's points go through the program's interface for dynamics, which can warn of a trajectory's energy whenever the search jumps to an unrelated structure. A real change of electronic state at a given structure shows against its single point, and is then listed as a doubt.", "states": "All of these are r²SCAN+rVV10's, unless a key names another method. An atom's number is its place in the cell, and a bonded neighbour is any atom within about 1.3 times the sum of the covalent radii, which at a saddle can be a mere contact. Energies count from the surface before the step, with any arriving gas far away. An imaginary wavenumber is from DFT's curvature along a direction that the optimiser's model gave, so its size is a lower limit. Bader's charges are left out where their basins were doubtful, and on a slab with covalent bonds between like atoms, where their signs can mislead. Löwdin's are on another scale, and are too positive by the electrons that their orbitals miss, as their mean shows. A slab's gap and edges are those of the whole thin slab at its k-points, surface states and underside included, so they aren't the material's own. Those points omit Γ, so they can overstate even the slab's gap, and serve only to compare states. Where a molecule has no bound empty level, its LUMO is a state of its box. The dipole is the whole cell's, and is positive where its positive end is on top. Lists of vibrations hold the other atoms still, and so can give a smaller imaginary one. Positions are those of the molecule and the atoms that hold it, with the vacuum along +z."}, "known_errors": ["This method's transition states missed our check against measurements: r²SCAN+rVV10 put 18 of 19, mostly of small molecules on silicon and metals, lower against the gas than experiments do, and was off by 0.38 eV on average (76% of their mean size, or 3.7 decades in a rate at 250 °C), and rev-vdW-DF2 by 0.30 eV (59%). A second check judged r²SCAN+rVV10's mean errors by pass marks that we fixed beforehand. Its measurements are mostly of small molecules, and its desorptions mostly of weakly bound ones, near 200 K. The 55 free-energy barriers to desorption from metals were 22% off, mostly too high, which passes, but is no better than guessing one value for all (rev-vdW-DF2 was 30% off, mostly too low, and misses). Without Au and Ag r²SCAN+rVV10's error is 32%, which would miss. The 31 on bare oxides and graphite were 18% off, which passes (rev-vdW-DF2 was 29% off, and misses). The 20 prefactors of desorption were 1.5 decades off, mostly too high, which only just passes, but is no better than guessing one value for all. The 16 free-energy barriers to a first reaction on metals were 26% off, mostly too low, which misses (rev-vdW-DF2 was 26% off, mostly too low, and misses). The 14 free-energy barriers to a layer's decomposition on metals were 51% off, mostly too high, which misses, and is no better than guessing one value for all (rev-vdW-DF2 was 50% off, and misses). The worst was four times too high, in a perfect layer that left its fragments no free site, and 3 more layers gave no value. The 10 chances that a precursor reacts at a collision were 4.2 decades off, too high in 8, which misses, and is no better than guessing one value for all (rev-vdW-DF2 was 4.0 decades off, too high in 8, and misses). About half of those references are our estimates from the dose that saturates a face, whereas the calculation is for its best site. The 12 chances that H₂ or CH₄ reacts at a collision with a metal were 1.6 decades off, too high in 12, which passes (rev-vdW-DF2 was 1.0 decades off, too high in 10, and passes). The 43 full layers' densities were 27% off, which misses. On metals the outcome was right for 42 of 43 molecules that react on heating, and 18 of 27 that leave whole, which misses. Another 5 of its slowest cases hadn't ended. No rate was checked for a precursor of Mo, Ru or Hf, on a native oxide, or for any precursor on a layer.", "In r²SCAN+rVV10, 39 bound states moved by 0.02 eV on average (1% of the binding), and by 0.2 eV at most. The tops of 34 fastest reactions moved by 0.11 eV (11% of the barrier): four were lower by 0.1 to 0.5 eV, and three were higher, the worst by 0.8 and 1.2 eV. Once a slower reaction's top fell by 0.5 eV, which made it the fastest. Both searches share their potentials and their rules for sites, so they can miss the same path.", "Outside the rates, energies are electronic ones, extrapolated to no smearing, with no zero-point, thermal or entropy terms and no spin–orbit coupling. They hold for this slab and coverage, and the slab's size wasn't varied for this case.", "The face is one ideal slab, without steps, defects or impurities other than any that its description names, and it carries one such molecule in each cell.", "These are calculated steps on ideal slabs, and no forecast of whether or where a film grows, even where the methods agree. A rule that we built on such steps called 22 of 50 published cases of selective deposition rightly (44%), where always saying “no selectivity” gets 25."], "binding": {"value": {"quantity": "adsorption energy, which is negative where it binds. With its sign turned it's the barrier to desorption, if none lies in the way of adsorption", "eV": {"r²SCAN+rVV10": -1.06, "HSE06-D3(BJ)": -1.11, "optB88-vdW": -1.23, "rev-vdW-DF2": -0.96, "ωB97M-V": -1.13}, "agreement": "The slab's 5 methods with dispersion agree on the sign, and span 0.27 eV, or 25% of r²SCAN+rVV10's value."}, "relaxed_poses_above_the_lowest_in_r²SCAN+rVV10_eV": "0.00, 0.02, 0.03, 0.06, 0.20, 0.28, 0.28. These are the relaxations' own energies, before any search for a lower magnetic state.", "held_by": "2 hydrogen bonds between its O and the face's H", "shortest_distances_Å": {"its O to the face's H": 1.74}, "its_most_stretched_bond": "Hf–O, by 4%", "states": {"the surface alone": {"bonded_neighbours_Å": {"H74": "O73 0.96", "H84": "O83 0.96"}, "loewdin_charges_e": {"H74": 0.43, "H84": 0.43, "mean of all atoms": 0.04}, "gap_eV": {"r²SCAN+rVV10": 1.54, "HSE06-D3(BJ)": 1.99}, "band_edges_from_the_vacuum_eV": {"r²SCAN+rVV10": {"highest_filled": -4.92, "lowest_empty": -3.38}, "HSE06-D3(BJ)": {"highest_filled": -5.22, "lowest_empty": -3.23}}, "dipole_e_Å": 0.22}, "the free molecule": {"bonded_neighbours_Å": {"Hf85": "O117 1.93, 11 C at 2.26 to 2.56", "O117": "C116 1.39, Hf85 1.93"}, "loewdin_charges_e": {"Hf85": 1.31, "O117": -0.49, "mean of all atoms": 0.04}, "homo_lumo_gap_eV": {"r²SCAN+rVV10": 4.4, "HSE06-D3(BJ)": 5.19}}, "the bound molecule": {"bonded_neighbours_Å": {"H74": "O73 0.98", "H84": "O83 0.97", "Hf85": "O117 2.00, 11 C at 2.23 to 2.58", "O117": "C116 1.42, Hf85 2.00"}, "loewdin_charges_e": {"H74": 0.38, "H84": 0.39, "Hf85": 1.32, "O117": -0.52, "mean of all atoms": 0.04}, "gap_eV": {"r²SCAN+rVV10": 1.54, "HSE06-D3(BJ)": 1.99}, "dipole_e_Å": 0.66}}, "vibrations": {"method": "r²SCAN+rVV10, harmonic, with imaginary wavenumbers written as negative", "moving_atoms": "C14H22HfO", "zero_point_energy_less_the_reactants_eV": 0.07, "wavenumbers_per_cm": [3428, 3236, 3232, 3220, 3219, 3213, 3208, 3203, 3201, 3199, 3114, 3110, 3084, 3080, 3078, 3074, 3067, 3055, 3018, 3016, 2991, 2983, 1522, 1522, 1500, 1492, 1485, 1480, 1479, 1471, 1464, 1439, 1436, 1434, 1433, 1424, 1419, 1401, 1397, 1380, 1375, 1265, 1263, 1258, 1253, 1181, 1175, 1170, 1097, 1090, 1080, 1072, 1070, 1054, 1053, 1050, 1045, 1039, 993, 990, 989, 954, 951, 913, 908, 872, 871, 866, 861, 821, 819, 805, 802, 768, 657, 646, 641, 632, 629, 627, 626, 615, 529, 483, 414, 358, 345, 337, 331, 302, 293, 277, 272, 257, 243, 215, 202, 191, 184, 172, 167, 149, 139, 136, 129, 112, 74, 64, 61, 54, 41, 25, 19, 13]}, "positions_Å": "O73 2.95 5.62 16.44; H74 2.27 5.20 17.01; O83 -0.11 2.48 16.46; H84 0.40 3.10 17.01; Hf85 1.58 3.85 19.70; C86 2.22 5.70 21.24; C87 2.67 6.15 19.98; C88 2.20 7.36 19.25; C89 3.69 5.26 19.56; C90 3.89 4.29 20.58; C91 2.99 4.57 21.63; H92 1.44 6.17 21.83; H93 2.17 7.21 18.17; H94 2.87 8.20 19.44; H95 1.20 7.66 19.58; H96 4.20 5.29 18.61; H97 4.60 3.48 20.55; H98 2.90 4.01 22.55; C99 -0.73 2.80 19.61; C100 0.12 1.75 20.03; C101 0.30 0.44 19.34; C102 0.65 2.13 21.29; C103 0.10 3.38 21.65; C104 -0.74 3.81 20.60; H105 -1.27 2.82 18.67; H106 1.28 0.00 19.56; H107 0.20 0.53 18.26; H108 -0.46 -0.27 19.68; H109 1.34 1.54 21.88; H110 0.30 3.92 22.56; H111 -1.30 4.73 20.56; C112 2.79 2.28 18.68; H113 2.16 1.72 17.97; H114 3.59 2.75 18.11; H115 3.26 1.53 19.33; C116 -0.17 5.40 17.50; O117 0.94 4.66 17.99; H118 -1.11 4.89 17.72; H119 -0.09 5.50 16.41; H120 -0.20 6.40 17.93"}, "reactions": [{"sort": "exchange of its OMe with the face's O–H", "equation": "O–H* + Hf(MeCp)₂Me(OMe) → O–Hf(MeCp)₂Me* + MeOH", "reacting_bonds": {"where_the_path's_search_began": "at an OH bonded to one Si, with that group's own hydrogen", "bonds_to_form": ["H74–O117", "Hf85–O73"], "bonds_to_break": ["O73–H74"], "bonds_free_to_break_or_stay": ["Hf85–O117"]}, "outcome": "One saddle was found on the path.", "values": [{"quantity": "barrier, from the bound molecule to the highest saddle", "eV": {"r²SCAN+rVV10": 0.5, "HSE06-D3(BJ)": 0.45, "optB88-vdW": 0.48, "rev-vdW-DF2": 0.48, "ωB97M-V": 0.5}, "agreement": "The slab's 5 methods with dispersion span 0.05 eV, or 10% of r²SCAN+rVV10's value."}, {"quantity": "energy of the highest saddle, from the reactants apart", "eV": {"r²SCAN+rVV10": -0.56, "HSE06-D3(BJ)": -0.66, "optB88-vdW": -0.74, "rev-vdW-DF2": -0.48, "ωB97M-V": -0.63}, "agreement": "The slab's 5 methods with dispersion agree on the sign, and span 0.26 eV, or 46% of r²SCAN+rVV10's value."}, {"quantity": "reaction energy with all the products on the surface, from the reactants apart", "eV": {"r²SCAN+rVV10": -1.21, "HSE06-D3(BJ)": -1.39, "optB88-vdW": -1.42, "rev-vdW-DF2": -1.12, "ωB97M-V": -1.41}, "agreement": "The slab's 5 methods with dispersion agree on the sign, and span 0.30 eV, or 25% of r²SCAN+rVV10's value."}, {"quantity": "reaction energy with the by-product in the gas, from the reactants apart", "eV": {"r²SCAN+rVV10": -0.49, "HSE06-D3(BJ)": -0.71, "optB88-vdW": -0.64, "rev-vdW-DF2": -0.44, "ωB97M-V": -0.69}, "agreement": "The slab's 5 methods with dispersion agree on the sign, and span 0.27 eV, or 55% of r²SCAN+rVV10's value."}, {"quantity": "desorption energy of the by-product, which includes the surface's relaxation afterwards, with no barrier searched for", "eV": {"r²SCAN+rVV10": 0.72, "HSE06-D3(BJ)": 0.68, "optB88-vdW": 0.78, "rev-vdW-DF2": 0.68, "ωB97M-V": 0.72}, "agreement": "The slab's 5 methods with dispersion agree on the sign, and span 0.10 eV, or 14% of r²SCAN+rVV10's value."}], "states": [{"state": "the path's start", "is": "a minimum", "energy_eV": -0.6, "lengths_Å": {"H74–O117": 1.58, "Hf85–O73": 2.36, "O73–H74": 1.0, "Hf85–O117": 2.22}, "bonded_neighbours_Å": {"O73": "H74 1.00, Si49 1.69, Hf85 2.36", "H74": "O73 1.00", "Hf85": "O117 2.22, O73 2.36, 11 C at 2.29 to 2.60", "O117": "C116 1.41, Hf85 2.22"}, "loewdin_charges_e": {"O73": -0.7, "H74": 0.39, "Hf85": 1.31, "O117": -0.58, "mean of all atoms": 0.04}, "gap_eV": {"r²SCAN+rVV10": 1.55, "HSE06-D3(BJ)": 1.99}, "dipole_e_Å": 0.36}, {"state": "the saddle", "is": "a saddle", "energy_eV": -0.56, "lengths_Å": {"H74–O117": 1.26, "Hf85–O73": 2.28, "O73–H74": 1.13, "Hf85–O117": 2.32}, "angles_deg": {"O73–H74–O117": 143, "Hf85–O117–H74": 76, "H74–O73–Hf85": 80, "O117–Hf85–O73": 59}, "imaginary_wavenumber_per_cm": 270, "bonded_neighbours_Å": {"O73": "H74 1.13, Si49 1.66, Hf85 2.28", "H74": "O73 1.13", "Hf85": "11 C at 2.28 to 2.59, O73 2.28, O117 2.32", "O117": "C116 1.42, Hf85 2.32"}, "loewdin_charges_e": {"O73": -0.73, "H74": 0.37, "Hf85": 1.32, "O117": -0.55, "mean of all atoms": 0.04}, "gap_eV": {"r²SCAN+rVV10": 1.55, "HSE06-D3(BJ)": 1.99}, "dipole_e_Å": 0.47}, {"state": "the path's end", "is": "a minimum", "energy_eV": -1.21, "lengths_Å": {"H74–O117": 0.98, "Hf85–O73": 2.02, "O73–H74": 1.97, "Hf85–O117": 3.99}, "bonded_neighbours_Å": {"O73": "Si49 1.65, Hf85 2.02", "H74": "O117 0.98", "Hf85": "O73 2.02, 11 C at 2.24 to 2.58", "O117": "H74 0.98, C116 1.43"}, "loewdin_charges_e": {"O73": -0.74, "H74": 0.39, "Hf85": 1.32, "O117": -0.5, "mean of all atoms": 0.04}, "gap_eV": {"r²SCAN+rVV10": 1.53, "HSE06-D3(BJ)": 1.97}, "dipole_e_Å": 0.62}, {"state": "the surface after the step", "is": "a minimum", "lengths_Å": {"Hf85–O73": 2.0}, "bonded_neighbours_Å": {"O73": "Si49 1.62, Hf85 2.00", "Hf85": "O73 2.00, 11 C at 2.24 to 2.59"}, "loewdin_charges_e": {"O73": -0.73, "Hf85": 1.34, "mean of all atoms": 0.04}, "gap_eV": {"r²SCAN+rVV10": 1.52, "HSE06-D3(BJ)": 1.96}, "band_edges_from_the_vacuum_eV": {"r²SCAN+rVV10": {"highest_filled": -4.62, "lowest_empty": -3.1}, "HSE06-D3(BJ)": {"highest_filled": -4.9, "lowest_empty": -2.93}}, "dipole_e_Å": 0.39}, {"state": "the leaving gas", "is": "a molecule of CH₄O", "lengths_Å": {"H74–O117": 0.96}, "bonded_neighbours_Å": {"H74": "O117 0.96", "O117": "H74 0.96, C116 1.42"}, "loewdin_charges_e": {"H74": 0.42, "O117": -0.55, "mean of all atoms": 0.05}, "homo_lumo_gap_eV": {"r²SCAN+rVV10": 6.42, "HSE06-D3(BJ)": 7.07}}], "vibrations_at_its_top": {"method": "r²SCAN+rVV10, harmonic, with imaginary wavenumbers written as negative", "moving_atoms": "C14H22HfO2Si", "zero_point_energy_less_the_reactants_eV": 0.02, "wavenumbers_per_cm": [3251, 3247, 3245, 3233, 3229, 3222, 3214, 3210, 3137, 3119, 3098, 3083, 3073, 3068, 3064, 3057, 3057, 3018, 3011, 2996, 2979, 1743, 1532, 1522, 1499, 1495, 1494, 1491, 1478, 1476, 1474, 1455, 1449, 1439, 1438, 1427, 1413, 1400, 1399, 1385, 1378, 1277, 1261, 1260, 1256, 1246, 1188, 1169, 1157, 1097, 1094, 1086, 1083, 1069, 1067, 1055, 1053, 1048, 1040, 999, 988, 954, 953, 941, 918, 903, 876, 874, 867, 854, 849, 826, 824, 806, 794, 705, 682, 651, 647, 634, 625, 619, 612, 606, 460, 406, 393, 366, 349, 349, 344, 338, 330, 313, 309, 302, 288, 273, 266, 257, 239, 230, 212, 198, 183, 177, 160, 145, 133, 115, 106, 81, 70, 59, 50, 46, 34, 25, 18, -270]}, "positions_Å": {"the saddle": "Si49 3.20 4.91 15.03; O73 2.63 5.24 16.56; H74 1.55 5.06 16.82; Hf85 2.82 5.01 18.81; C86 1.38 7.06 19.33; C87 2.59 7.58 18.83; C88 2.72 8.41 17.60; C89 3.61 7.23 19.74; C90 3.03 6.48 20.80; C91 1.64 6.36 20.54; H92 0.42 7.18 18.87; H93 3.76 8.70 17.42; H94 2.12 9.32 17.69; H95 2.37 7.89 16.71; H96 4.65 7.49 19.64; H97 3.55 6.11 21.66; H98 0.91 5.88 21.17; C99 3.27 2.50 18.59; C100 4.29 2.98 19.46; C101 5.76 2.80 19.31; C102 3.64 3.47 20.62; C103 2.24 3.25 20.48; C104 2.03 2.63 19.24; H105 3.44 2.06 17.62; H106 6.03 1.78 19.63; H107 6.31 3.50 19.94; H108 6.09 2.92 18.28; H109 4.14 3.87 21.48; H110 1.48 3.48 21.22; H111 1.07 2.33 18.83; C112 4.92 5.42 18.03; H113 5.71 5.49 18.79; H114 5.22 4.64 17.33; H115 4.92 6.37 17.49; C116 -0.54 5.09 17.99; O117 0.79 4.66 17.75; H118 -1.25 4.36 17.59; H119 -0.74 6.05 17.52; H120 -0.72 5.18 19.07", "the surface after the step": "Si49 3.28 4.85 15.11; O73 2.95 5.09 16.69; Hf85 3.43 5.03 18.63; C86 1.77 6.79 19.24; C87 2.72 7.46 18.42; C88 2.46 8.08 17.09; C89 3.95 7.46 19.11; C90 3.76 6.82 20.37; C91 2.41 6.43 20.46; H92 0.73 6.62 19.00; H93 3.39 8.38 16.62; H94 1.83 8.97 17.20; H95 1.93 7.39 16.43; H96 4.87 7.87 18.73; H97 4.53 6.67 21.11; H98 1.96 5.93 21.29; C99 3.50 2.49 18.45; C100 4.33 2.79 19.56; C101 5.76 2.40 19.71; C102 3.50 3.39 20.54; C103 2.17 3.42 20.06; C104 2.17 2.86 18.76; H105 3.83 2.03 17.53; H106 5.82 1.44 20.22; H107 6.32 3.13 20.30; H108 6.25 2.30 18.75; H109 3.84 3.74 21.51; H110 1.31 3.79 20.58; H111 1.32 2.76 18.11; C112 5.64 5.18 18.29; H113 6.23 5.32 19.20; H114 6.04 4.30 17.77; H115 5.83 6.06 17.66"}}, {"sort": "exchange of its Me with the face's O–H", "equation": "O–H* + Hf(MeCp)₂Me(OMe) → O–Hf(MeCp)₂(OMe)* + CH₄", "reacting_bonds": {"where_the_path's_search_began": "at an OH bonded to one Si, with that group's own hydrogen", "bonds_to_form": ["H84–C112", "Hf85–O83"], "bonds_to_break": ["O83–H84", "Hf85–C112"]}, "outcome": "One saddle was found on the path.", "values": [{"quantity": "barrier, from the bound molecule to the highest saddle", "eV": {"r²SCAN+rVV10": 0.61, "HSE06-D3(BJ)": 0.62, "optB88-vdW": 0.65, "rev-vdW-DF2": 0.62, "ωB97M-V": 0.62}, "agreement": "The slab's 5 methods with dispersion span 0.04 eV, or 7% of r²SCAN+rVV10's value."}, {"quantity": "energy of the highest saddle, from the reactants apart", "eV": {"r²SCAN+rVV10": -0.45, "HSE06-D3(BJ)": -0.49, "optB88-vdW": -0.58, "rev-vdW-DF2": -0.34, "ωB97M-V": -0.51}, "agreement": "The slab's 5 methods with dispersion agree on the sign, and span 0.24 eV, or 53% of r²SCAN+rVV10's value."}, {"quantity": "reaction energy with all the products on the surface, from the reactants apart", "eV": {"r²SCAN+rVV10": -2.79, "HSE06-D3(BJ)": -2.87, "optB88-vdW": -3.0, "rev-vdW-DF2": -2.66, "ωB97M-V": -2.87}, "agreement": "The slab's 5 methods with dispersion agree on the sign, and span 0.34 eV, or 12% of r²SCAN+rVV10's value."}, {"quantity": "reaction energy with the by-product in the gas, from the reactants apart", "eV": {"r²SCAN+rVV10": -2.62, "HSE06-D3(BJ)": -2.68, "optB88-vdW": -2.76, "rev-vdW-DF2": -2.5, "ωB97M-V": -2.68}, "agreement": "The slab's 5 methods with dispersion agree on the sign, and span 0.26 eV, or 10% of r²SCAN+rVV10's value."}, {"quantity": "desorption energy of the by-product, which includes the surface's relaxation afterwards, with no barrier searched for", "eV": {"r²SCAN+rVV10": 0.17, "HSE06-D3(BJ)": 0.19, "optB88-vdW": 0.24, "rev-vdW-DF2": 0.16, "ωB97M-V": 0.19}, "agreement": "The slab's 5 methods with dispersion agree on the sign, and span 0.08 eV, or 47% of r²SCAN+rVV10's value."}], "states": [{"state": "the saddle", "is": "a saddle", "energy_eV": -0.45, "lengths_Å": {"H84–C112": 1.64, "Hf85–O83": 2.34, "O83–H84": 1.03, "Hf85–C112": 2.47}, "angles_deg": {"O83–H84–C112": 156, "Hf85–C112–H84": 63, "H84–O83–Hf85": 73, "C112–Hf85–O83": 66}, "imaginary_wavenumber_per_cm": 80, "bonded_neighbours_Å": {"O83": "H84 1.03, Si56 1.68, Hf85 2.34", "H84": "O83 1.03, Hf85 2.27", "Hf85": "O117 2.09, O83 2.34, H84 2.27, 11 C at 2.47 to 2.61", "C112": "H114 1.09, H115 1.09, H113 1.10, Hf85 2.47"}, "loewdin_charges_e": {"O83": -0.71, "H84": 0.37, "Hf85": 1.33, "C112": -0.82, "mean of all atoms": 0.04}, "gap_eV": {"r²SCAN+rVV10": 1.54, "HSE06-D3(BJ)": 1.99}, "dipole_e_Å": 0.46}, {"state": "the path's end", "is": "a minimum", "energy_eV": -2.79, "lengths_Å": {"H84–C112": 1.09, "Hf85–O83": 1.97, "O83–H84": 4.24, "Hf85–C112": 5.06}, "bonded_neighbours_Å": {"O83": "Si56 1.62, Hf85 1.97", "H84": "C112 1.09", "Hf85": "O83 1.97, O117 2.00, 10 C at 2.49 to 2.59", "C112": "H84 1.09, H115 1.09, H113 1.09, H114 1.09"}, "loewdin_charges_e": {"O83": -0.72, "H84": 0.2, "Hf85": 1.4, "C112": -0.65, "mean of all atoms": 0.04}, "gap_eV": {"r²SCAN+rVV10": 1.53, "HSE06-D3(BJ)": 1.98}, "dipole_e_Å": 0.61}, {"state": "the surface after the step", "is": "a minimum", "lengths_Å": {"Hf85–O83": 1.97}, "bonded_neighbours_Å": {"O83": "Si56 1.62, Hf85 1.97", "Hf85": "O83 1.97, O117 2.00, 10 C at 2.49 to 2.59"}, "loewdin_charges_e": {"O83": -0.72, "Hf85": 1.4, "mean of all atoms": 0.04}, "gap_eV": {"r²SCAN+rVV10": 1.53, "HSE06-D3(BJ)": 1.97}, "band_edges_from_the_vacuum_eV": {"r²SCAN+rVV10": {"highest_filled": -4.3, "lowest_empty": -2.77}, "HSE06-D3(BJ)": {"highest_filled": -4.58, "lowest_empty": -2.6}}, "dipole_e_Å": 0.61}]}], "other_sorts_that_were_searched": [{"sort": "exchange of its Me with the face's Si–H", "equation": "Si–H* + Hf(MeCp)₂Me(OMe) → Si–Hf(MeCp)₂(OMe)* + CH₄", "outcome": "The potential ranked it behind those above, so DFT didn't follow it."}, {"sort": "a swap of its Me for the hydrogen of the face's Si–H", "equation": "Si–H* + Hf(MeCp)₂Me(OMe) → Si–Me* + HfH(MeCp)₂(OMe)", "outcome": "The potential ranked it behind those above, so DFT didn't follow it."}, {"sort": "exchange of its OMe with the face's Si–H", "equation": "Si–H* + Hf(MeCp)₂Me(OMe) → Si–Hf(MeCp)₂Me* + MeOH", "outcome": "The potential ranked it behind those above, so DFT didn't follow it."}, {"sort": "a swap of its OMe for the hydrogen of the face's Si–H", "equation": "Si–H* + Hf(MeCp)₂Me(OMe) → Si–OMe* + HfH(MeCp)₂Me", "outcome": "The potential ranked it behind those above, so DFT didn't follow it."}], "rates": {"about": "Rates are by transition-state theory, from each named method's energies on r²SCAN+rVV10's structures, with a value for each temperature. The spread is the range of the methods' logarithms. rev-vdW-DF2 and optB88-vdW are close kin, so their agreement shows little. Gases are ideal, with their translation, rigid rotation, symmetry number and spin. Calculated vibrations are r²SCAN+rVV10's harmonic ones, of the whole molecule and of the surface's light atoms that it engages. A small imaginary one counts as real, and any under 50 cm⁻¹ is raised to that. Estimated vibrations come from a rule of ours, which turns a gas's rigid motions into soft vibrations and is fitted to calculated ones, so their prefactors are only typical ones. On 919 calculated states, most of them outside that fit, it misses the free energy's thermal part by 12% on average (about 13-fold in a rate at 280 °C), and by far more with bulky ligands, so it's shifted to match a like calculated state where there is one. Every site is taken to cover 0.2 nm², to match the calculated one, to ignore its neighbours and to trap each molecule that strikes it while it's empty. Desorption follows from that by detailed balance. “At once” marks a constant over kT/h, about 10¹³ s⁻¹, where this theory fails and no spread is given. A reaction's rate is how fast an unreacted site is converted for good, if that were its only reaction. A product can fall back until its by-product leaves, or until a further step uses it up, which is assumed to take a second. Only the time that a site spends unreacted is counted, so a rate can exceed that step's. The rate includes the wait for a molecule, so it can't exceed the collisions, and methods that all reach that limit may still differ on the barrier. Tunnelling, other conformers and a weakly bound molecule's free gliding are left out, so the spread isn't the whole error. These are single steps on an ideal face, and not rates of growth.", "celsius": [150, 250, 350, 450], "gas_pressure_Pa": 10, "log10_collisions_with_a_site_per_second": [4.1, 4.1, 4.0, 4.0], "the_whole_molecule": {"vibrations": "calculated", "entropy_of_adsorption_J_per_mol_K_at_250_C_and_1_bar": -236, "desorption": {"log10_prefactor_per_second_at_250_C": 20.2, "arrhenius_activation_energy_eV_at_250_C": {"r²SCAN+rVV10": 0.96, "rev-vdW-DF2": 0.86, "optB88-vdW": 1.12, "HSE06-D3(BJ)": 1.0, "ωB97M-V": 1.02}, "log10_rate_constant_per_second": {"r²SCAN+rVV10": [8.7, 10.9, 12.4, "at once"], "rev-vdW-DF2": [9.9, 11.9, "at once", "at once"], "optB88-vdW": [6.8, 9.4, 11.1, 12.3], "HSE06-D3(BJ)": [8.2, 10.5, 12.0, 13.1], "ωB97M-V": [7.9, 10.3, 11.9, 13.0], "spread": [3.1, 2.5, null, null]}}, "log10_share_of_sites_taken_if_it_did_not_react": {"r²SCAN+rVV10": [-4.6, -6.9, -8.4, -9.5], "rev-vdW-DF2": [-5.8, -7.8, -9.2, -10.1], "optB88-vdW": [-2.7, -5.3, -7.1, -8.3], "HSE06-D3(BJ)": [-4.1, -6.4, -8.0, -9.1], "ωB97M-V": [-3.8, -6.2, -7.8, -9.0], "spread": [3.1, 2.5, 2.1, 1.8]}}, "reactions": [{"equation": "O–H* + Hf(MeCp)₂Me(OMe) → O–Hf(MeCp)₂Me* + MeOH", "vibrations": "calculated", "over_its_transition_state_from_the_bound_molecule": {"log10_prefactor_per_second_at_250_C": 11.6, "arrhenius_activation_energy_eV_at_250_C": {"r²SCAN+rVV10": 0.43, "rev-vdW-DF2": 0.41, "optB88-vdW": 0.41, "HSE06-D3(BJ)": 0.38, "ωB97M-V": 0.43}, "log10_rate_constant_per_second": {"r²SCAN+rVV10": [6.4, 7.4, 8.1, 8.6], "rev-vdW-DF2": [6.7, 7.6, 8.2, 8.7], "optB88-vdW": [6.7, 7.6, 8.3, 8.7], "HSE06-D3(BJ)": [7.0, 7.9, 8.5, 8.9], "ωB97M-V": [6.4, 7.4, 8.1, 8.6], "spread": [0.6, 0.5, 0.4, 0.3]}}, "log10_reverse_rate_constant_per_second": {"r²SCAN+rVV10": [5.4, 6.7, 7.5, 8.1], "rev-vdW-DF2": [5.6, 6.8, 7.6, 8.2], "optB88-vdW": [5.1, 6.4, 7.3, 7.9], "HSE06-D3(BJ)": [4.5, 5.9, 6.9, 7.6], "ωB97M-V": [3.9, 5.4, 6.5, 7.2], "spread": [1.7, 1.4, 1.1, 1.0]}, "desorption_of_its_by_product": {"log10_prefactor_per_second_at_250_C": 17.2, "arrhenius_activation_energy_eV_at_250_C": {"r²SCAN+rVV10": 0.62, "rev-vdW-DF2": 0.57, "optB88-vdW": 0.68, "HSE06-D3(BJ)": 0.57, "ωB97M-V": 0.61}, "log10_rate_constant_per_second": {"r²SCAN+rVV10": [9.8, 11.2, 12.2, 12.8], "rev-vdW-DF2": [10.3, 11.6, 12.5, 13.1], "optB88-vdW": [9.1, 10.7, 11.7, 12.4], "HSE06-D3(BJ)": [10.3, 11.6, 12.5, 13.1], "ωB97M-V": [9.8, 11.2, 12.2, 12.8], "spread": [1.2, 0.9, 0.8, 0.7]}}, "log10_chance_that_a_colliding_molecule_reacts_before_it_leaves": {"r²SCAN+rVV10": [-2.3, -3.5, -4.3, -4.9], "rev-vdW-DF2": [-3.2, -4.3, -5.0, -5.4], "optB88-vdW": [-0.4, -1.8, -2.8, -3.6], "HSE06-D3(BJ)": [-1.2, -2.6, -3.5, -4.2], "ωB97M-V": [-1.5, -2.9, -3.8, -4.4], "spread": [2.8, 2.5, 2.2, 1.8]}, "log10_rate_per_site_per_second_if_it_were_the_only_reaction": {"r²SCAN+rVV10": [1.8, 0.5, -0.3, -0.9], "rev-vdW-DF2": [0.9, -0.2, -0.9, -1.4], "optB88-vdW": [3.8, 2.3, 1.2, 0.4], "HSE06-D3(BJ)": [2.9, 1.5, 0.5, -0.2], "ωB97M-V": [2.6, 1.2, 0.2, -0.4], "spread": [2.9, 2.5, 2.1, 1.8]}}, {"equation": "O–H* + Hf(MeCp)₂Me(OMe) → O–Hf(MeCp)₂(OMe)* + CH₄", "vibrations": "calculated and estimated", "over_its_transition_state_from_the_bound_molecule": {"log10_prefactor_per_second_at_250_C": 10.7, "log10_rate_constant_per_second": {"r²SCAN+rVV10": [4.0, 5.3, 6.1, 6.8], "rev-vdW-DF2": [3.8, 5.1, 6.0, 6.7], "optB88-vdW": [3.5, 4.9, 5.8, 6.5], "HSE06-D3(BJ)": [3.9, 5.2, 6.1, 6.7], "ωB97M-V": [3.8, 5.1, 6.0, 6.7], "spread": [0.5, 0.4, 0.3, 0.3]}}, "log10_rate_per_site_per_second_if_it_were_the_only_reaction": {"r²SCAN+rVV10": [-0.6, -1.6, -2.2, -2.7], "rev-vdW-DF2": [-2.0, -2.7, -3.2, -3.5], "optB88-vdW": [0.8, -0.4, -1.2, -1.8], "HSE06-D3(BJ)": [-0.2, -1.2, -1.9, -2.4], "ωB97M-V": [0.0, -1.1, -1.8, -2.3], "spread": [2.8, 2.3, 2.0, 1.7]}}]}, "run_times": ["placing of the adsorbate's starts, by geometry alone: 5 s on 4 vCPUs (AMD EPYC).", "relaxations with a learned potential, and not DFT, 2 runs (120 atoms): 2 to 48 s each on one shared H100.", "anneals by molecular dynamics, and relaxations with a learned potential, and not DFT, 3 runs (114 to 120 atoms): 29 to 70 s each on one shared H100.", "search for poses with the learned potential PET-MAD-S 1.6.0 and D3 (120 atoms): 1,549 s on 16 vCPUs (AMD EPYC).", "r²SCAN+rVV10 relaxation, with the learned potential PET-MAD choosing the steps, 16 runs (84 to 120 atoms): 45 to 451 s each on 16 vCPUs (AMD EPYC, Intel Xeon).", "r²SCAN+rVV10 single point, with a search for lower electronic states, 17 runs (84 to 120 atoms): 66 to 548 s each on 16 vCPUs (AMD EPYC, Intel Xeon).", "r²SCAN+rVV10 relaxation of a molecule in the DFT code, with the learned potential PET-MAD choosing the steps (36 atoms): 74 s on 16 vCPUs (AMD EPYC).", "r²SCAN+rVV10 single point of a molecule in the DFT code, with a search for lower electronic states (36 atoms): 57 s on 16 vCPUs (AMD EPYC).", "search for the step's paths with the learned potential PET-MAD and D3(BJ), 6 runs (120 atoms): 3,287 to 8,939 s each on 16 vCPUs (AMD EPYC, Intel Xeon).", "first guesses at the step's saddles with the learned potential PET-MAD and D3(BJ), 6 runs (120 atoms): 334 to 801 s each on 16 vCPUs (AMD EPYC, Intel Xeon).", "searches for saddles and their ends with a learned potential, and not DFT, 18 runs (120 atoms): 10 to 364 s each on one shared H100.", "turning groups about their bonds, with no energies, 6 runs: 3 to 4 s each on 4 vCPUs (AMD EPYC).", "checks of the proposed structures with the learned potential PET-MAD and D3(BJ), 6 runs (120 atoms): 199 to 1,597 s each on 8 vCPUs (AMD EPYC).", "r²SCAN+rVV10 search for saddles and their ends in the DFT code, with the learned potential PET-MAD choosing the steps, 2 runs (120 atoms): 2,330 to 4,760 s each on 32 vCPUs (AMD EPYC, Intel Xeon).", "r²SCAN+rVV10 relaxation of a molecule in the DFT code, with the learned potential PET-MAD choosing the steps, 2 runs (5 to 6 atoms): 19 to 36 s each on 8 vCPUs (AMD EPYC).", "r²SCAN+rVV10 single point of a molecule in the DFT code, with a search for lower electronic states, 2 runs (5 to 6 atoms): 19 to 23 s each on 8 vCPUs (AMD EPYC).", "rev-vdW-DF2 single point of a molecule in the DFT code, with a search for lower electronic states (36 atoms): 27 s on 16 vCPUs (AMD EPYC).", "optB88-vdW single point of a molecule in the DFT code, with a search for lower electronic states (36 atoms): 40 s on 16 vCPUs (Intel Xeon).", "HSE06-D3(BJ) single point of a molecule in the DFT code, with a search for lower electronic states (36 atoms): 16 s on one H200.", "ωB97M-V single point of a molecule in the DFT code, with a search for lower electronic states (36 atoms): 22 s on one H200.", "rev-vdW-DF2 single point of a molecule in the DFT code, with a search for lower electronic states, 2 runs (5 to 6 atoms): 18 to 37 s each on 8 vCPUs (Intel Xeon).", "optB88-vdW single point of a molecule in the DFT code, with a search for lower electronic states, 2 runs (5 to 6 atoms): 18 to 37 s each on 8 vCPUs (Intel Xeon).", "HSE06-D3(BJ) single point of a molecule in the DFT code, with a search for lower electronic states, 2 runs (5 to 6 atoms): 27 to 40 s each on 8 vCPUs (AMD EPYC, Intel Xeon).", "ωB97M-V single point of a molecule in the DFT code, with a search for lower electronic states, 2 runs (5 to 6 atoms): 57 to 114 s each on 8 vCPUs (AMD EPYC, Intel Xeon).", "rev-vdW-DF2 single point, with a search for lower electronic states, 2 runs (84 to 120 atoms): 84 to 103 s each on 16 vCPUs (Intel Xeon).", "optB88-vdW single point, with a search for lower electronic states, 2 runs (84 to 120 atoms): 70 to 295 s each on 16 vCPUs (Intel Xeon).", "HSE06-D3(BJ) single point, with a search for lower electronic states, 2 runs (84 to 120 atoms): 489 to 1,442 s each on 16 vCPUs (Intel Xeon).", "ωB97M-V single point, with a search for lower electronic states, 2 runs (84 to 120 atoms): 1,022 to 2,430 s each on 16 vCPUs (AMD EPYC).", "rev-vdW-DF2 single points on 4 structures in the DFT code, with a search for lower electronic states, 2 runs (120 atoms): 915 to 1,013 s each on 16 vCPUs (Intel Xeon).", "optB88-vdW single points on 4 structures in the DFT code, with a search for lower electronic states, 2 runs (120 atoms): 380 to 457 s each on 16 vCPUs (AMD EPYC, Intel Xeon).", "HSE06-D3(BJ) single points on 4 structures in the DFT code, with a search for lower electronic states, 2 runs (120 atoms): 3,088 to 5,954 s each on 16 vCPUs (Intel Xeon).", "ωB97M-V single points on 4 structures in the DFT code, with a search for lower electronic states, 2 runs (120 atoms): 11,164 to 15,750 s each on 16 vCPUs (AMD EPYC, Intel Xeon).", "r²SCAN+rVV10 force constants by finite differences in the DFT code, 21 runs (36 to 120 atoms): 249 to 4,726 s each on 16 vCPUs (AMD EPYC, Intel Xeon).", "r²SCAN+rVV10 force constants by finite differences in the DFT code (6 atoms): 113 s on 8 vCPUs (AMD EPYC)."]}